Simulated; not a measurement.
{"formula": "C18H18N8Pd", "space_group": "P-1", "property": "band gap", "method": {"name": "HSE06, without phonons or spin–orbit coupling, but for the values that name the coupling", "program": "dft", "known_error": ""}, "notes": ["Coordinates of k are in the reciprocal axes of the conventional cell."], "values": {"band_gap_eV": 3.27, "gap_type": "direct", "valence_top_at": "zone-boundary point k = (0.5, 0, −0.5)", "conduction_bottom_at": "zone-boundary point k = (0.5, 0, −0.5)", "least_direct_gap_eV": 3.27, "band_gap_with_spin_orbit_eV": 3.26}, "structure": {"cell": {"a": 4.541, "b": 9.453, "c": 10.408, "alpha": 69.39, "beta": 87.15, "gamma": 78.13}, "sites": [["Pd", "1a", 0, 0, 0], ["C", "2i", 0.0051, 0.1467, 0.566], ["C", "2i", 0.0424, 0.3471, 0.1706], ["C", "2i", 0.0619, 0.0747, 0.7065], ["C", "2i", 0.1207, 0.474, 0.2138], ["C", "2i", 0.2496, 0.7378, 0.4785], ["C", "2i", 0.3128, 0.2287, 0.1688], ["C", "2i", 0.3111, 0.9509, 0.7702], ["C", "2i", 0.3686, 0.7716, 0.2444], ["C", "2i", 0.4388, 0.6964, 0.383], ["N", "2i", 0.1233, 0.8827, 0.201], ["N", "2i", 0.3239, 0.8954, 0.9083], ["N", "2i", 0.4358, 0.2201, 0.051], ["N", "2i", 0.463, 0.1246, 0.2831], ["H", "2i", 0.0639, 0.6043, 0.9314], ["H", "2i", 0.0756, 0.4337, 0.7963], ["H", "2i", 0.1203, 0.7094, 0.7597], ["H", "2i", 0.1608, 0.1118, 0.4949], ["H", "2i", 0.2037, 0.4275, 0.3204], ["H", "2i", 0.2955, 0.5256, 0.1492], ["H", "2i", 0.3027, 0.6814, 0.5872], ["H", "2i", 0.3586, 0.3921, 0.5856], ["H", "2i", 0.5066, 0.7452, 0.1643]], "relaxed_in": "r²SCAN+rVV10", "starting_structure": "a measured one from the Crystallography Open Database"}, "ground_state": {"method": "r²SCAN+rVV10", "program": "dft", "energy_above_hull_meV_per_atom": 184, "band_gap_eV": 2.45, "magnetic_order": "none"}, "notes_on_the_results": {"notes": ["The gap with spin–orbit coupling is HSE06's, less the 0.01 eV that the coupling takes from the gap in r²SCAN on this structure.", "The remaining notes are on the crystal's structure and ground state.", "Its volume ends 6% smaller than in the measured structure from which it began. The calculation leaves out thermal and zero-point expansion."]}, "run_times": {"this_property": ["HSE06 single point with band energies (45 atoms, 30 k-points, bands at 7 k-points): 25 s on 32 vCPUs (AMD EPYC).", "r²SCAN single point, 2 runs (45 atoms): 9 s (30 k-points) and 14 s (96 k-points) on 16 vCPUs (AMD EPYC).", "r²SCAN single point with band energies, 2 runs (45 atoms, 30 k-points): 11 s (bands at 24 k-points) and 22 s (bands at 105 k-points) on 16 vCPUs (AMD EPYC).", "r²SCAN+SOC single point with band energies (45 atoms, 30 k-points, with a search for the band edges over many further k-points): 21 s on 16 vCPUs (AMD EPYC).", "Together these used 34 vCPU-minutes.", "Of these, the runs added for a study of the band edges with spin–orbit coupling (methods run: r²SCAN, r²SCAN+SOC) used 21 vCPU-minutes.", "A calculation may also rest on runs that weren't added for it."]}}